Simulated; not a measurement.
{"material": "amorphous Lu₀.₈Si₀.₂O₁.₆ on GaAs", "family": "amorphous insulators on silicon, germanium and other cubic channels", "design": {"channel": "GaAs", "host": "Lu", "guest": "Si", "share": 0.2, "nitrogen": 0}, "what": "one cell of amorphous Lu₀.₈Si₀.₂O₁.₆", "formula": "Lu32O64Si8", "method": "Quenched from the melt with the learned potential PET-MAD, which also gave the vibrations, and relaxed with its cell in r²SCAN (our DFT code). The gap with vibrations is from one snapshot, so its difference from the gap at rest is noisy. A gap is at Γ. It passes over one filled level for every 20 anions, and up to as many empty ones that are spread over fewer than ten atoms. The optical permittivity is from r²SCAN in VASP.", "check_against_measurements": {"summary": "This method failed its check, against internal photoemission from one group on 12 channels and photoemission from seven groups on silicon. Between channels, a change in the insulator's conduction edge over the channel's valence edge was 0.68 eV off (root mean square), where 0.5 was allowed and predicting no change gives 0.70. A change of insulator was 0.69 eV off for electrons, against 0.64, and 0.87 for holes, against 0.92. Without silica, both were about twice as far off as predicting no change. Against internal photoemission, the conduction edges of insulators other than silica lay 0.5 eV too low on silicon, on average, and 0.5 eV too high on germanium. Barriers for holes were 0.7 eV too high on average, and Al₂O₃'s and HfO₂'s on silicon 0.9 to 2.3 eV too high. Nine of the alloy channels weren't compared, SiGe among them. The channel's gap, which the barrier for electrons subtracts, is unchecked, as are the density, the permittivity and the bonds.", "properties": {}}, "caveats": ["By our own rule, a cell is partly crystallised if its cations' strongest Bragg peak is over half a perfect crystal's. Glassy ones have 0.15 to 0.4 of it, and some lie between.", "The hybrid's gaps of these glasses can miss those of real films by about 2 eV either way. Silica's is 9.9 eV against a measured 8.9 (Afanas'ev and Stesmans, 2000)."], "quench_ps": 14.1, "partly_crystallised": false, "density_g_cm3": 8.082, "optical_permittivity_zz": 3.428, "gap_ev": {"r2scan": 4.023, "hse06": 5.193, "dielectric_dependent_pbe0": 6.332, "dielectric_dependent_pbe0_with_vibrations": 6.185}, "cations": {"Lu": {"anions_around": 6.406, "median_bond_angstrom": 2.242}, "Si": {"anions_around": 4.0, "median_bond_angstrom": 1.623}}, "largest_force_left_ev_angstrom": 0.018, "structure_from_learned_potential": {"lattice_angstrom": [[11.201, 0.0, 0.0], [0.0, 11.201, 0.0], [0.0, 0.0, 11.201]], "sites_fractional": [["O", 0.1301, 0.3794, 0.8572], ["Lu", 0.4486, 0.2065, 0.3533], ["Lu", 0.2602, 0.5249, 0.554], ["Lu", 0.7797, 0.3457, 0.8747], ["O", 0.8902, 0.2407, 0.9989], ["O", 0.933, 0.3605, 0.4954], ["O", 0.9491, 0.2196, 0.712], ["Lu", 0.7552, 0.8699, 0.0615], ["Lu", 0.0386, 0.3891, 0.6844], ["Si", 0.5443, 0.7, 0.5923], ["O", 0.1914, 0.3405, 0.5726], ["O", 0.7102, 0.0574, 0.6236], ["Lu", 0.6137, 0.0891, 0.7909], ["Lu", 0.5127, 0.4195, 0.9581], ["O", 0.5343, 0.3694, 0.286], ["O", 0.4614, 0.5774, 0.5828], ["O", 0.187, 0.7603, 0.2462], ["O", 0.5336, 0.1318, 0.1926], ["Lu", 0.8499, 0.5543, 0.5471], ["O", 0.9922, 0.1924, 0.2811], ["Lu", 0.5622, 0.4113, 0.6843], ["Lu", 0.2602, 0.2417, 0.9402], ["O", 0.0423, 0.848, 0.3976], ["O", 0.4361, 0.612, 0.8973], ["O", 0.3405, 0.0767, 0.9856], ["Si", 0.6842, 0.0451, 0.4797], ["O", 0.6476, 0.4912, 0.8346], ["Si", 0.1537, 0.8938, 0.3171], ["O", 0.3047, 0.1369, 0.4896], ["Lu", 0.262, 0.5239, 0.8822], ["O", 0.6973, 0.4203, 0.5471], ["O", 0.2163, 0.148, 0.7735], ["Lu", 0.3381, 0.2382, 0.6486], ["O", 0.2197, 0.7109, 0.5044], ["O", 0.5746, 0.7275, 0.7313], ["O", 0.2812, 0.2806, 0.2937], ["O", 0.8815, 0.654, 0.3684], ["Lu", 0.8034, 0.25, 0.5933], ["O", 0.4412, 0.0651, 0.7139], ["O", 0.4728, 0.8033, 0.5227], ["O", 0.0378, 0.0868, 0.4966], ["Si", 0.2774, 0.7433, 0.1284], ["Lu", 0.7019, 0.1526, 0.0974], ["O", 0.8899, 0.6811, 0.6786], ["Si", 0.5147, 0.7305, 0.8666], ["O", 0.2008, 0.7828, 0.0136], ["Lu", 0.926, 0.0216, 0.355], ["O", 0.3993, 0.3644, 0.7932], ["O", 0.7361, 0.7074, 0.1699], ["Lu", 0.8723, 0.5895, 0.1663], ["O", 0.7696, 0.1556, 0.4218], ["O", 0.256, 0.5412, 0.3581], ["Lu", 0.0745, 0.6453, 0.3773], ["O", 0.6673, 0.6626, 0.5242], ["O", 0.3342, 0.3972, 0.027], ["O", 0.2208, 0.9166, 0.6691], ["O", 0.6047, 0.8732, 0.1831], ["O", 0.6026, 0.4997, 0.1054], ["O", 0.4579, 0.3419, 0.5266], ["Lu", 0.0103, 0.1031, 0.0879], ["O", 0.843, 0.0196, 0.1562], ["O", 0.8596, 0.5115, 0.9835], ["O", 0.0133, 0.9862, 0.9272], ["O", 0.6698, 0.2611, 0.7333], ["O", 0.1988, 0.593, 0.7235], ["Lu", 0.4772, 0.9875, 0.0887], ["Lu", 0.8875, 0.3372, 0.3166], ["Lu", 0.7931, 0.6312, 0.8338], ["Lu", 0.5651, 0.4897, 0.431], ["O", 0.1163, 0.5709, 0.0047], ["O", 0.7469, 0.3157, 0.1808], ["Lu", 0.3565, 0.7267, 0.3728], ["Si", 0.0736, 0.7091, 0.9974], ["O", 0.2837, 0.9143, 0.3774], ["Lu", 0.7072, 0.7575, 0.3518], ["O", 0.0397, 0.7532, 0.8625], ["Lu", 0.0153, 0.3909, 0.0113], ["O", 0.3868, 0.8285, 0.1592], ["O", 0.4401, 0.8509, 0.8883], ["O", 0.971, 0.7373, 0.0922], ["Lu", 0.1457, 0.2231, 0.4167], ["Si", 0.9558, 0.8803, 0.8476], ["O", 0.542, 0.0576, 0.4547], ["Lu", 0.5421, 0.6905, 0.1341], ["O", 0.6291, 0.7269, 0.9558], ["O", 0.1027, 0.9931, 0.2295], ["O", 0.6213, 0.263, 0.9592], ["O", 0.7533, 0.9298, 0.4206], ["O", 0.7307, 0.4919, 0.306], ["O", 0.9752, 0.9063, 0.7082], ["Lu", 0.0853, 0.7379, 0.654], ["O", 0.3341, 0.6129, 0.1376], ["O", 0.6406, 0.012, 0.9716], ["O", 0.1315, 0.2557, 0.0743], ["Lu", 0.2407, 0.4313, 0.1961], ["Lu", 0.0649, 0.0684, 0.6794], ["Lu", 0.3685, 0.9677, 0.5447], ["O", 0.8651, 0.4529, 0.7337], ["O", 0.5308, 0.655, 0.3243], ["O", 0.827, 0.8305, 0.8855], ["Si", 0.6491, 0.4154, 0.2117], ["O", 0.0184, 0.4595, 0.2194], ["O", 0.0507, 0.5597, 0.5433], ["Lu", 0.3085, 0.976, 0.8288]]}, "structure_after_r2scan": {"lattice_angstrom": [[10.911, 0.104, 0.253], [0.104, 11.363, 0.44], [0.253, 0.44, 11.372]], "sites_fractional": [["O", 0.1217, 0.3677, 0.8548], ["Lu", 0.4396, 0.2199, 0.3615], ["Lu", 0.2247, 0.5197, 0.5302], ["Lu", 0.7729, 0.3281, 0.8688], ["O", 0.886, 0.2368, 0.007], ["O", 0.9446, 0.3207, 0.5006], ["O", 0.9247, 0.2109, 0.7333], ["Lu", 0.7723, 0.9053, 0.0759], ["Lu", 0.0287, 0.3705, 0.6931], ["Si", 0.5408, 0.6892, 0.5905], ["O", 0.1844, 0.3351, 0.5755], ["O", 0.6901, 0.0517, 0.6338], ["Lu", 0.5815, 0.0575, 0.805], ["Lu", 0.5247, 0.4738, 0.9835], ["O", 0.532, 0.3842, 0.2944], ["O", 0.4547, 0.5711, 0.5852], ["O", 0.231, 0.7778, 0.2243], ["O", 0.5219, 0.1486, 0.2056], ["Lu", 0.8492, 0.5642, 0.5477], ["O", 0.0032, 0.1764, 0.2871], ["Lu", 0.5493, 0.3986, 0.6982], ["Lu", 0.2783, 0.2417, 0.9376], ["O", 0.0601, 0.8932, 0.325], ["O", 0.4033, 0.6311, 0.854], ["O", 0.4024, 0.0869, 0.9398], ["Si", 0.6707, 0.0432, 0.493], ["O", 0.642, 0.4838, 0.8259], ["Si", 0.1953, 0.9184, 0.2639], ["O", 0.2917, 0.1361, 0.4926], ["Lu", 0.2602, 0.5064, 0.8491], ["O", 0.6993, 0.4135, 0.5614], ["O", 0.2017, 0.1335, 0.7922], ["Lu", 0.3327, 0.2285, 0.6476], ["O", 0.1896, 0.7281, 0.4938], ["O", 0.5915, 0.7104, 0.7188], ["O", 0.2691, 0.3029, 0.3052], ["O", 0.8748, 0.684, 0.3745], ["Lu", 0.7874, 0.2359, 0.6003], ["O", 0.4221, 0.0562, 0.6966], ["O", 0.4651, 0.7978, 0.5265], ["O", 0.0265, 0.0739, 0.5164], ["Si", 0.3057, 0.7437, 0.0998], ["Lu", 0.6989, 0.1731, 0.1108], ["O", 0.8958, 0.6863, 0.6701], ["Si", 0.5113, 0.7273, 0.8441], ["O", 0.2103, 0.7704, 0.9956], ["Lu", 0.9171, 0.0224, 0.3755], ["O", 0.3731, 0.354, 0.7818], ["O", 0.7566, 0.7326, 0.1666], ["Lu", 0.8596, 0.5798, 0.1601], ["O", 0.7594, 0.1537, 0.4336], ["O", 0.2526, 0.5651, 0.3422], ["Lu", 0.0658, 0.682, 0.3497], ["O", 0.6641, 0.656, 0.5137], ["O", 0.3425, 0.4009, 0.0182], ["O", 0.2138, 0.9082, 0.6826], ["O", 0.603, 0.8862, 0.1968], ["O", 0.6393, 0.5203, 0.1238], ["O", 0.4622, 0.3327, 0.5313], ["Lu", 0.0171, 0.1015, 0.1004], ["O", 0.8433, 0.0321, 0.1854], ["O", 0.8663, 0.5206, 0.9843], ["O", 0.9665, 0.9517, 0.9753], ["O", 0.6495, 0.2406, 0.758], ["O", 0.1685, 0.5784, 0.7022], ["Lu", 0.4722, 0.0098, 0.1084], ["Lu", 0.8972, 0.3296, 0.3243], ["Lu", 0.79, 0.6222, 0.8316], ["Lu", 0.5677, 0.4887, 0.4413], ["O", 0.1393, 0.5507, 0.002], ["O", 0.7532, 0.3127, 0.2056], ["Lu", 0.355, 0.7313, 0.38], ["Si", 0.0889, 0.6845, 0.0087], ["O", 0.3083, 0.9252, 0.3526], ["Lu", 0.7018, 0.7749, 0.3517], ["O", 0.0219, 0.7339, 0.8885], ["Lu", 0.013, 0.3833, 0.0143], ["O", 0.4142, 0.8338, 0.0776], ["O", 0.4786, 0.8661, 0.8384], ["O", 0.0169, 0.6955, 0.1336], ["Lu", 0.1312, 0.2255, 0.4308], ["Si", 0.9368, 0.8599, 0.8782], ["O", 0.5292, 0.0579, 0.4598], ["Lu", 0.5635, 0.7082, 0.1363], ["O", 0.6012, 0.6786, 0.9476], ["O", 0.1986, 0.0083, 0.1499], ["O", 0.6254, 0.3125, 0.0002], ["O", 0.7432, 0.9294, 0.4404], ["O", 0.7452, 0.4855, 0.3194], ["O", 0.9678, 0.9057, 0.7443], ["Lu", 0.0835, 0.7473, 0.6618], ["O", 0.3671, 0.6147, 0.121], ["O", 0.6467, 0.0344, 0.9921], ["O", 0.1375, 0.2462, 0.0691], ["Lu", 0.2405, 0.4494, 0.1872], ["Lu", 0.0521, 0.0645, 0.6962], ["Lu", 0.3599, 0.9648, 0.5434], ["O", 0.8659, 0.459, 0.7379], ["O", 0.5315, 0.6614, 0.3242], ["O", 0.8004, 0.8121, 0.9068], ["Si", 0.6597, 0.4193, 0.2276], ["O", 0.0143, 0.4436, 0.2082], ["O", 0.0383, 0.5432, 0.4977], ["Lu", 0.3051, 0.966, 0.8337]]}, "run_times": ["r²SCAN and HSE06 on the channel's crystal in our DFT code (8 atoms): 46 s on 16 vCPUs (Intel Xeon).", "melt, quench and vibrations of the glass with PET-MAD, 6 runs (104 atoms): 1,004 to 2,505 s each on 4 vCPUs (AMD EPYC, Intel Xeon).", "r²SCAN relaxation of the glass in our DFT code, 6 runs (104 atoms): 158 to 762 s each on 16 vCPUs (AMD EPYC, Intel Xeon).", "levels of the glass in our DFT code, once with HSE06 and twice with dielectric-dependent PBE0, 6 runs (104 atoms): 435 to 1,070 s each on 16 vCPUs (AMD EPYC, Intel Xeon).", "melt and quench of the insulator on the channel with PET-MAD, 10 runs (230 atoms): 577 to 2,145 s each on 16 vCPUs (AMD EPYC, Intel Xeon).", "r²SCAN relaxation of the stack in our DFT code, 10 runs (230 atoms): 329 to 894 s each on 16 vCPUs (AMD EPYC, Intel Xeon)."]}